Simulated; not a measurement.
{"series": "Loss of Me from MMe2Br as a radical, in the gas", "what_changes": "the central atom, M", "about": "These values are gathered from the members' own records, and the series may have further members that aren't given here. A pair of members is compared in the methods that have both. The methods disagree on it if two put it in opposite orders, each by more than any stated margin, and it's otherwise too close to tell if one is within that margin. Signs are counted likewise. A percentage is null where the mean size is within the margin. Agreement between methods doesn't show that they're right.", "quantities": [{"quantity": "the reaction's enthalpy at 298 K, in kJ/mol", "methods_and_checks": ["Single points, in Gaussian bases, on PBE0-D3(BJ) structures, with shared vibrational and spin–orbit terms. CCSD(T) is in a triple-zeta basis, with MP2's correction to quadruple zeta. A member may never have been made. The check that follows covers only the members that are marked as within it. On 36 measured main-group bond enthalpies (nearly all to H, halogens or alkyls, and none of them to Ga or In), ωB97M-V is off by a mean of 10 kJ/mol (3.1%), and passes the marks that were set beforehand."], "members": [{"member": "BMe2Br", "ωB97M-V": 446.7, "PBE0-D3(BJ)": 427.3, "r²SCAN-D4": 404.9, "ωB97M(2)": 443.7, "CCSD(T)": 433.4}, {"member": "AlMe2Br", "ωB97M-V": 352.9, "PBE0-D3(BJ)": 330.0, "r²SCAN-D4": 317.1, "ωB97M(2)": 349.1, "CCSD(T)": 342.9}, {"member": "GaMe2Br", "ωB97M-V": 310.8, "PBE0-D3(BJ)": 301.0, "r²SCAN-D4": 285.6, "ωB97M(2)": 316.5, "CCSD(T)": 314.3}, {"member": "InMe2Br", "ωB97M-V": 264.0, "PBE0-D3(BJ)": 250.1, "r²SCAN-D4": 232.2, "ωB97M(2)": 265.1, "CCSD(T)": 259.0}], "agreement": {"margin": 4.0, "all methods": {"on_each_member's_sign": {"agree": 4, "disagree": 0}, "on_each_pair's_order": {"agree": 6, "disagree": 0}}, "PBE0-D3(BJ) against ωB97M-V": {"on_each_member's_sign": {"agree": 4, "disagree": 0}, "on_each_pair's_order": {"agree": 6, "disagree": 0}, "mean_difference": -16.5, "mean_absolute_difference_as_percent_of_the_mean_size": 4.8, "mean_absolute_difference_in_changes_between_members_as_percent_of_their_mean_size": 7.6}, "r²SCAN-D4 against ωB97M-V": {"on_each_member's_sign": {"agree": 4, "disagree": 0}, "on_each_pair's_order": {"agree": 6, "disagree": 0}, "mean_difference": -33.6, "mean_absolute_difference_as_percent_of_the_mean_size": 9.8, "mean_absolute_difference_in_changes_between_members_as_percent_of_their_mean_size": 9.1}, "ωB97M(2) against ωB97M-V": {"on_each_member's_sign": {"agree": 4, "disagree": 0}, "on_each_pair's_order": {"agree": 6, "disagree": 0}, "mean_difference": 0.0, "mean_absolute_difference_as_percent_of_the_mean_size": 1.0, "mean_absolute_difference_in_changes_between_members_as_percent_of_their_mean_size": 5.5}, "CCSD(T) against ωB97M-V": {"on_each_member's_sign": {"agree": 4, "disagree": 0}, "on_each_pair's_order": {"agree": 6, "disagree": 0}, "mean_difference": -6.2, "mean_absolute_difference_as_percent_of_the_mean_size": 2.3, "mean_absolute_difference_in_changes_between_members_as_percent_of_their_mean_size": 9.4}}}, {"quantity": "the length of the bond that breaks, in Å", "methods_and_checks": ["Relaxed in PBE0-D3(BJ), in the DFT code. On 33 measured gas-phase bond lengths, PBE0-D3(BJ) is off by a mean of 0.009 Å (0.5%), and passes the marks that were set beforehand."], "members": [{"member": "BMe2Br", "PBE0-D3(BJ)": 1.555}, {"member": "AlMe2Br", "PBE0-D3(BJ)": 1.942}, {"member": "GaMe2Br", "PBE0-D3(BJ)": 1.944}, {"member": "InMe2Br", "PBE0-D3(BJ)": 2.137}]}]}